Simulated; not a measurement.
{"formula": "LiGeNbO5", "space_group": "Pnma", "property": "lattice thermal conductivity", "of": {"temperature_K": 600}, "method": {"name": "the phonons' Boltzmann equation with three-phonon, four-phonon and isotope scattering, and wave-like tunnelling between branches, on forces from r²SCAN", "program": "The DFT code, phono3py 4.13 and FourPhonon 1.3, with our own scripts for the force constants", "known_error": "In our tests near 300 K, some in PBEsol, crystals that were too anharmonic for this method or had imaginary modes came out at 0.3 to 4 times the measured value."}, "notes": ["An element's sites are numbered in the order in which the structure lists them.", "Wavevectors q are in the reciprocal axes of the conventional cell.", "The remaining notes are on the crystal's structure and ground state.", "In a wide-gap oxide of Ti, V, Nb, Ta, Mo or W, the gap in r²SCAN is typically 0 to 15% below the measured edge of absorption, by our tests."], "caution": "Some of these results are doubtful; see the notes after them.", "values": {"conductivity_W_per_m_K": null}, "structure": {"cell": {"a": 7.77, "b": 6.713, "c": 7.519}, "sites": [["Li", "4a", 0, 0, 0], ["Ge", "4c", 0.1304, 0.25, 0.3671], ["Nb", "4c", 0.3381, 0.25, 0.7729], ["O", "4c", 0.1148, 0.25, 0.8369], ["O", "4c", 0.3152, 0.25, 0.4997], ["O", "4c", 0.444, 0.25, 0.0008], ["O", "8d", 0.1245, 0.0399, 0.232]], "relaxed_in": "r²SCAN", "starting_structure": "a measured one from the Crystallography Open Database"}, "ground_state": {"method": "r²SCAN", "program": "dft", "energy_above_hull_meV_per_atom": 5, "magnetic_order": "none"}, "notes_on_the_results": {"notes": ["The conductivity isn't settled, since at 600 K the calculated widths of its phonons are on average 31.9% of their frequencies, counting none as over 100%, and we trust this perturbation theory only up to 8%. Without four-phonon scattering, whose calculated rates are unsure once they are so high, the mean width would be 10.5%. The fitted force constants give no imaginary phonon.", "The solution itself came to 1.14 W/(m K), as a mean over directions. That and the figures below may be far off, and count as no values. In our tests, crystals that were too anharmonic mostly came out at 0.4 to 0.9 times their measured conductivities, but CuI at 4 times. The force constants were fitted to the forces in 46 randomly displaced supercells, with Born charges found by perturbation theory with r²SCAN.", "By direction, the solution came to 1.11 W/(m K) along a, 1.23 along b and 1.09 along c.", "The heat capacity is 3.07 MJ/(m³ K). In displacements as large as classical thermal motion's, the cubic forces are 22% of the harmonic ones. The strongest bonds set that figure, which says little of a loosely held atom. Over all the modes, most of which carry little heat, the phonons' widths are on average 31.9% of their frequencies, and would be 10.5% without four-phonon scattering. Four-phonon collisions make 39% of the scattering of those that carry the heat.", "Half of the heat is carried by phonons below 86 cm⁻¹, and nine tenths below 702, in a spectrum that reaches 975 and whose widest gap runs from 541 to 690. Half is carried by free paths of over 0.55 nm, in modes that hold 1.6% of the heat capacity. Half is carried by phonons that are faster than 2.7 km/s, and half by those that live longer than 0.24 ps. These medians follow whichever modes still carry the heat, so more scattering can raise them.", "By frequency, in steps of 100 cm⁻¹ from zero, the shares of the heat are 51, 10, 8, 11, 7, 3, 0, 6 and 3%, with 2% above 900. By branch, counted from the lowest at each wavevector, the first 6 carry 15, 23, 10, 2, 2 and 1%, and the other 90 together 48%.", "These are the 8 modes with the largest shares of the heat on this mesh of 175 wavevectors, each with its number of equivalent wavevectors, its frequency, speed and lifetime, and their joint share: branch 3 at q = (1/5, 0, 0), ×2, 51 cm⁻¹, 5.5 km/s, 1.8 ps, 4.3%; branch 2 at q = (1/5, 0, 0), ×2, 31 cm⁻¹, 3.6 km/s, 4.1 ps, 4.2%; branch 2 at q = (0, 0, 1/5), ×2, 33 cm⁻¹, 3.5 km/s, 3.9 ps, 4.0%; branch 2 at q = (1/5, 1/7, 0), ×4, 42 cm⁻¹, 3.7 km/s, 2.1 ps, 3.6%; branch 3 at q = (1/5, 1/7, 0), ×4, 67 cm⁻¹, 5.6 km/s, 0.72 ps, 2.9%; branch 2 at q = (0, 1/7, 0), ×2, 27 cm⁻¹, 3.8 km/s, 3.0 ps, 2.6%; branch 1 at q = (1/5, 0, 1/5), ×4, 38 cm⁻¹, 3.0 km/s, 1.8 ps, 2.3%; branch 2 at q = (0, 1/7, 1/5), ×4, 37 cm⁻¹, 2.9 km/s, 1.9 ps, 2.1%. The modes nearest Γ also stand for the longer waves that the mesh misses, so their shares, and those of the lowest frequencies, depend on the mesh. The four-phonon rates are sampled at random, so the lifetime and share of a mode that is scattered mostly that way can be far off.", "It would be 33% higher without four-phonon scattering, the same with one isotope of each element, and the same by relaxation times. Tunnelling between modes gives 74% of it, or 0.85 W/(m K), which is left out of the shares of the heat above. Our own correction for the longest sound waves, which phono3py's mesh samples poorly, gives 4% of the conductivity. In grains of 100 nm, whose walls scatter every phonon, it is 1.13 W/(m K), or 99% as much. That includes 0.85 W/(m K) of tunnelling, which was calculated again with the walls' scattering added to the modes' widths. Of the heat in those grains, tunnelling aside, half is carried below 102 cm⁻¹ and nine tenths below 704, and the lowest three branches carry 45%. With tunnelling, the conductivity within such a grain is 1.09 W/(m K) along a, 1.22 along b and 1.08 along c. Tunnelling isn't calculated again for the mean values without four-phonon scattering and with one isotope of each element, but is held at 0.85 W/(m K).", "By the fitted force constants, the lowest optical mode at Γ is 56 cm⁻¹, with 54% of its kinetic energy on O (21% on O4 and 16% on O1), 24% on Nb and 16% on Li; and the lowest mode of the waves that double the cell, at q = (1/2, 0, 0), is 54 cm⁻¹, moving the atoms mostly along b, with 34% of its kinetic energy on O (15% on O4), 32% on Ge and 31% on Nb. A mode can be low because its atoms are heavy, so these shares needn't show which atom is held most loosely.", "At 600 K its phonons are strongly damped. Heat then also shifts their frequencies, which is left out, and can change the value by a third or more. The widths and the four-phonon share may be too high, and the conductivity too low, since the crystal has stiff bonds, with phonons up to 975 cm⁻¹, and where such bonds swing, as in a molecular ion, this method can overstate four-phonon scattering.", "A separate calculation of its harmonic spectrum, by frozen waves, found no imaginary mode at its own wavevectors."]}, "run_times": {"this_property": ["Drawing of randomly displaced supercells: 4 s on 4 vCPUs (AMD EPYC).", "r²SCAN single point, 50 runs: from 9 s (96 atoms, 4 k-points) to 44 s (160 atoms, 2×2×2 k-mesh) on 16 vCPUs, summing to 14 min.", "r²SCAN DFPT permittivity and Born charges with their ground state (32 atoms, 36 k-points, further k-points of its own for the field's response): 28 s on 16 vCPUs (AMD EPYC).", "phono3py and FourPhonon, phonon Boltzmann transport with three-phonon scattering and randomly sampled four-phonon processes, after a fit of force constants to given forces (32 atoms, 175 three-phonon q-points): 7.2 min on 16 vCPUs (AMD EPYC).", "Together these used 5.8 vCPU-hours."]}}